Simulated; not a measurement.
{"formula": "Zr3TiIn2", "space_group": "Cmmm", "property": "Bader charges", "method": {"name": "r²SCAN, with Bader's analysis of the density", "program": "our DFT code", "known_error": "In our tests on over 100 crystals, our DFT code's and VASP's mean charges of an element differed by 0.01 e in the median, and by about 0.3 e at most, in perchlorates, where our DFT code's match a calculation with all the electrons."}, "notes": ["Sites are numbered by element in the order of the structure's list, and are given only where an element's atoms differ by 0.05 e or more.", "A Bader charge is not an oxidation state: in a salt it's usually smaller, and in an alloy it also counts how the atoms share the space.", "Our own script averages the atoms' charges, and gives any maximum of the density on a bond between two like atoms of a non-metal or metalloid to those atoms.", "Electrons between the atoms, as in an electride, count as an atom's unless the density has a maximum there."], "structure": {"cell": {"a": 4.286, "b": 13.525, "c": 8.908}, "sites": [["Zr", "4k", 0, 0, 0.2485], ["Zr", "8n", 0, 0.3321, 0.2357], ["Ti", "4i", 0, 0.1747, 0], ["In", "2b", 0.5, 0, 0], ["In", "2c", 0.5, 0, 0.5], ["In", "4j", 0, 0.1691, 0.5]], "relaxed_in": "r²SCAN", "starting_structure": "a calculated one from the Alexandria database"}, "values": {"mean_charges_e": {"Zr": 0.55, "Ti": 0.34, "In": -0.99}, "charges_of_unlike_sites_e": {"Zr1": 0.69, "Zr2": 0.48, "In1": -1.37, "In2": -0.92, "In3": -0.83}, "mean_basin_volumes_Å3": {"Zr": 19.9, "Ti": 16.6, "In": 26.5}}, "ground_state": {"method": "r²SCAN", "program": "our DFT code", "energy_above_hull_meV_per_atom": 44, "magnetic_order": "none"}, "run_times": {"this_property": ["Our DFT code, r²SCAN single point with Bader charges (12 atoms, 400 k-points): 26 s on 16 vCPUs (AMD EPYC)."]}}